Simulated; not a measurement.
{"formula": "K2NaVF6", "space_group": "R-3m", "property": "refractive index and optical absorption", "method": {"name": "r²SCAN+U by independent particles, moved to HSE06's gap, without excitons, local fields, phonons or spin–orbit coupling", "program": "dft", "known_error": "We have no test on magnets, and in our tests on 54 other crystals with direct gaps over 1.2 eV, it missed the refractive index measured below the gap by 3% on average."}, "notes": ["In a magnet one shift for all transitions is crude, and those within an ion's own shell, which colour many such crystals, are missing.", "The onsets share the error of HSE06's gap. In our tests on 44 magnetic insulators of 3d metals, HSE06 missed the measured gap, mostly an edge of absorption, by 0.7 eV on average, and was usually too wide.", "Coordinates of k are in the reciprocal axes of the conventional cell.", "The remaining notes are on the crystal's structure and ground state.", "In our tests on five chlorides and bromides, the gap in r²SCAN with a U was up to 1.5 eV too narrow. We have tested no fluoride, whose gap may be several eV too narrow.", "r²SCAN+U can choose the wrong magnetic order, or give one to a crystal that really has none.", "With a U, an order of the d orbitals can distort a crystal far more than it really does."], "caution": "The crystal's structure or ground state is in some doubt; see the notes after the results.", "values": {"refractive_index_at_long_wavelengths": 1.44, "electronic_permittivity": 2.07, "refractive_index_at_589_nm": 1.45, "abbe_number": 82, "onset_of_direct_absorption_at_1_per_μm_eV": 3.73, "onset_above_band_gap_eV": 0.14, "onset_of_direct_absorption_at_10_per_μm_eV": 7.62, "direct_absorption_at_589_nm_per_μm": 0, "efficiency_of_an_ideal_solar_cell_0.5_μm_thick_by_direct_absorption_percent": 0.2}, "structure": {"cell": {"a": 5.854, "c": 14.425}, "sites": [["K", "6c", 0, 0, 0.2488], ["Na", "3a", 0, 0, 0], ["V", "3b", 0, 0, 0.5], ["F", "18h", 0.1559, 0.8441, 0.5778]], "relaxed_in": "r²SCAN+U (U = 1 eV on V)", "starting_structure": "a calculated one from the Materials Project"}, "ground_state": {"method": "r²SCAN+U", "program": "dft", "energy_above_hull_meV_per_atom": 0, "magnetic_order": "ferromagnetic", "kind_of_order_is_decided_in_this_method": false}, "notes_on_the_results": {"notes": ["Every transition is moved up by 1.83 eV, which makes the least direct gap 3.69 eV, as in HSE06. The band gap in HSE06 is 3.60 eV, and without phonons nothing is absorbed between the two.", "The transition across r²SCAN+U's least direct gap, at the zone-boundary point k = (0, 0.5, 1), is forbidden or nearly so: its Kane energy 2|p|²/m is under 0.01 eV. No transition at that point up to 3.0 eV higher has a mean Kane energy of 1 eV.", "The polarisations' onsets lie close together: their spread, from where one reaches 1 per μm to where all do, is 0.01 eV.", "Up to 11 eV, the mean ε₂, smoothed, has peaks of 0.66 at 7.8 eV, 0.61 at 9.0 eV and 2.4 at 10.2 eV.", "The remaining notes are on the crystal's structure and ground state.", "The crystal's structure is within 0.1 Å of space group Fm-3m.", "The crystal's relaxation began in space group Fm-3m with 10 atoms in the primitive cell, and didn't keep that symmetry.", "The magnetic order is undecided, since the lowest states are too close to rank with confidence.", "The gap depends on the order: in r²SCAN+U and on the same k-points, another state, with opposed spins and no net moment, has a gap that is 0.08 eV wider."]}, "run_times": {"this_property": ["HSE06 single point (10 atoms, 4×4×4 k-mesh, spin-polarised): 13 s on 16 vCPUs (AMD EPYC).", "r²SCAN+U single point with independent-particle optics, 2 runs (10 atoms, 400 k-points, spin-polarised): 34 s (1 k-point for the optics, 20 empty bands) and 5.0 min (36 empty bands) on 4 vCPUs (AMD EPYC).", "Together these used 26 vCPU-minutes."]}}